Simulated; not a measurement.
{"formula": "Sr2Co2O5", "space_group": "P4/mmm", "property": "relaxed structure and formation energy", "method": {"name": "r²SCAN+U (U = 2.3 eV on Co)", "program": "dft", "known_error": "On oxides and halides with a U in our tests, it missed measured formation enthalpies by 0.03 eV per atom and volumes by 1% on average. Its competing phases and elements may have used any of our builds. Put on one zero, their energies agreed within 0.13 meV per atom in nine of ten, but about one magnetic run in fifty ended in another state."}, "notes": ["A learned potential took the relaxation's first steps, and DFT finished it. No distortion of lower symmetry was looked for, except any that an order of spins or orbitals brings, so the crystal may be unstable against one.", "The hull is built from a list of measured and predicted phases of these elements, in the same method. Most of those were relaxed by a learned potential and then loosely by DFT, which in a few left the potential's cell as it was.", "The energies of the metals with a U, and of O₂, F₂ and Cl₂, each have a shift that is fitted to measured formation enthalpies.", "A label such as Co1 counts that element's sites, in the structure's order.", "The formation energy is relative to fcc Sr (ferromagnetic in r²SCAN, unlike the real metal; the moments lower that metal by about 8 meV per Sr atom), Co's fitted energy and O₂'s fitted energy.", "The relaxed crystal is itself among the listed phases, one from the Materials Project.", "Its gap is called direct or indirect in the zone of the magnetic cell, which is twice as large as the crystal's primitive cell and folds its bands.", "In our tests on oxides, the gap in r²SCAN with a U missed measured ones by 0.5 eV on average, and was about as often too wide as too narrow.", "r²SCAN+U can choose the wrong magnetic order, or give one to a crystal that really has none."], "caution": "Some of these results are doubtful; see the notes after them.", "structure": {"cell": {"a": 5.57, "c": 3.619}, "sites": [["Sr", "2e", 0, 0.5, 0.5], ["Co", "1a", 0, 0, 0], ["Co", "1c", 0.5, 0.5, 0], ["O", "1b", 0, 0, 0.5], ["O", "4j", 0.2667, 0.2667, 0]], "relaxed_in": "r²SCAN+U (U = 2.3 eV on Co)", "before_relaxation": {"source": "a calculated one from the Materials Project", "space_group": "P4/mmm", "cell": {"a": 5.6, "c": 3.709}, "sites": [["Sr", "2e", 0, 0.5, 0.5], ["Co", "1a", 0, 0, 0], ["Co", "1c", 0.5, 0.5, 0], ["O", "1b", 0, 0, 0.5], ["O", "4j", 0.2713, 0.2713, 0]]}}, "values": {"formation_energy_eV_per_atom": -2.077, "energy_above_hull_meV_per_atom": 32, "band_gap_eV": 0.92, "gap_is_direct": true, "least_direct_gap_eV": 0.92, "density_g_per_cm3": 5.52, "volume_Å3_per_atom": 12.47, "magnetic_order": "antiferromagnetic", "kind_of_order_is_decided_in_this_method": false, "net_moment_μB_per_formula_unit": 0.0, "dimensions_of_bonding": 3, "is_polar": false, "nearest_neighbours_Å": {"Co–O": 1.81, "Sr–O": 2.68}, "neighbours": {"Sr": "10 O (8 at 2.68 and 2 at 2.79 Å)", "Co1": "6 O (2 at 1.81 and 4 at 2.10 Å, the nearest two 180° apart) [CoO₆ octahedron, uneven bonds]", "Co2": "4 O at 1.84 Å [CoO₄ square]", "O1": "2 Co at 1.81 Å (180° apart) and 4 Sr at 2.79 Å", "O2": "2 Co at 1.84 and 2.10 Å (180° apart) and 4 Sr at 2.68 Å"}, "shortest_distances_of_other_pairs_Å": {"Sr–Co": 3.32, "Sr–Sr": 3.62, "Co–Co": 3.62}, "lowest_mixture_of_other_formulas": [{"formula": "Sr3Co2O6", "space_group": "R-3c", "share_of_atoms": 0.611, "formation_energy_eV_per_atom": -2.286, "structure_is_from": "the Materials Project"}, {"formula": "SrCo2O4", "space_group": "Pmmn", "share_of_atoms": 0.389, "formation_energy_eV_per_atom": -1.83, "structure_is_by_analogy": true}], "energy_above_that_mixture_meV_per_atom": 32}, "measured": ["Measured on Sr2Co2O5 (Ima2): volume 13.36 Å³/atom (diffraction)."], "notes_on_the_results": {"notes": ["Through its 10 O, Sr shares faces with 6 Sr and 4 Co, edges with 4 Co, and corners with 10 Sr. Through its 6 O, Co1 shares faces with 8 Sr, and corners with 6 Co (Co–O–Co 180°). Through its 4 O, Co2 shares edges with 8 Sr, and corners with 4 Co (Co–O–Co 180°).", "Another structure of this formula, one from the Materials Project in space group Pnma, lies 31 meV per atom below the crystal. That structure has a formation energy of −2.108 eV per atom and 13.3 Å³ per atom, and is listed with 36 atoms in its primitive cell. On its own mesh of k-points, that structure's gap is 1.4 eV in r²SCAN+U (a full calculation may find another magnetic order, and a gap that differs by about 1 eV). The Materials Project or the COD lists a sample in that space group.", "Occupations of the d shells' natural orbitals, out of 1 for each spin, with U = 2.3 eV on Co: Co1, majority 1.00, 0.99 × 2, 0.98, 0.96 and minority 1.00, 0.39, 0.20 × 2, 0.18; Co2, majority 1.00 × 3, 0.95, 0.61 and minority 0.99, 0.94, 0.35, 0.17 × 2.", "The electrons with a U may settle in several states, and this is the lowest that a search found in this cell. The orbitals with a U have less symmetry than the starting structure, and the atoms were free to follow."]}, "run_times": {"relaxation_and_ground_state": ["The learned potential PET-OMat, first guess at the structure, which DFT may not use (9 atoms): 8 s on 4 vCPUs (Intel Xeon).", "r²SCAN+U single point, 8 runs (9 atoms): from 15 s to 95 s (both of those: 72 k-points, spin-polarised) on 4 vCPUs (Intel Xeon), summing to 4.0 min.", "r²SCAN+U search for the lowest filling of the orbitals, 4 runs (spin-polarised, light settings): from 14 s (18 atoms, 12 k-points) to 3.3 min (9 atoms, 24 k-points) on 4 vCPUs (Intel Xeon), summing to 7.1 min.", "r²SCAN+U relaxation, 8 runs (spin-polarised): from 14 s (9 atoms, 320 k-points, 7 steps) to 39 s (18 atoms, 200 k-points, 2 steps) on 16 vCPUs, summing to 3.8 min.", "r²SCAN+U single point, 12 runs (spin-polarised): from 9 s (18 atoms, 24 k-points, light settings) to 57 s (9 atoms, 240 k-points, light settings) on 4 vCPUs (Intel Xeon), summing to 4.3 min.", "r²SCAN+U single point, 6 runs (18 atoms, spin-polarised, light settings): from 13 s to 24 s (both of those: 120 k-points) on 16 vCPUs (Intel Xeon), summing to 1.9 min.", "r²SCAN+U single point with band energies, 2 runs (18 atoms, 200 k-points, spin-polarised): 13 s (bands at 17 k-points) and 50 s (bands at 181 k-points) on 16 vCPUs (Intel Xeon).", "Together these used 2.8 vCPU-hours."]}}